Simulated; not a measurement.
{"formula": "BaIrIn3", "space_group": "I4mm", "property": "Bader charges", "method": {"name": "r²SCAN, with Bader's analysis of the density", "program": "our DFT code", "known_error": "In our tests on over 100 crystals, our DFT code's and VASP's mean charges of an element differed by 0.01 e in the median, and by about 0.3 e at most, in perchlorates, where our DFT code's match a calculation with all the electrons."}, "notes": ["Sites are numbered by element in the order of the structure's list, and are given only where an element's atoms differ by 0.05 e or more.", "A Bader charge is not an oxidation state: in a salt it's usually smaller, and in an alloy it also counts how the atoms share the space.", "Our own script averages the atoms' charges, and gives any maximum of the density on a bond between two like atoms of a non-metal or metalloid to those atoms.", "Electrons between the atoms, as in an electride, count as an atom's unless the density has a maximum there.", "The values leave out spin–orbit coupling."], "values": {"mean_charges_e": {"Ba": 1.27, "Ir": -1.35, "In": 0.03}, "charges_of_unlike_sites_e": {"In1": -0.25, "In2": 0.16}, "mean_basin_volumes_Å3": {"Ba": 27.5, "Ir": 29.3, "In": 25.9}}, "structure": {"cell": {"a": 4.834, "c": 11.499}, "sites": [["Ba", "2a", 0, 0, 0], ["Ir", "2a", 0, 0, 0.3673], ["In", "2a", 0, 0, 0.5948], ["In", "4b", 0, 0.5, 0.263]], "relaxed_in": "r²SCAN", "starting_structure": "a calculated one from the Open Quantum Materials Database"}, "ground_state": {"method": "r²SCAN", "program": "our DFT code", "energy_above_hull_meV_per_atom": 55, "magnetic_order": "none"}, "notes_on_the_results": {"notes": ["The remaining notes are on the crystal's structure and ground state.", "Another structure of this formula, one from Alexandria in space group Pnma, lies 32 meV per atom below the crystal."]}, "run_times": {"this_property": ["Our DFT code, r²SCAN single point with Bader charges (5 atoms, 600 k-points): 13 s on 4 vCPUs (AMD EPYC)."]}}